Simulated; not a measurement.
{"formula": "La3Pd2Al4", "space_group": "C2/m", "property": "electric field gradients and quadrupole couplings", "method": {"name": "r²SCAN", "program": "our DFT code", "known_error": "In our tests on 74 crystals, 83 quadrupole couplings of various elements lay typically 10% from the measured ones, and within 25% four times in five, though small ones can be far off."}, "notes": ["The gradients are for atoms at rest. Vzz is the tensor's principal value of largest size. A coupling is the size of eQVzz/h, for the isotope's tabulated quadrupole moment Q (Stone, IAEA, INDC(NDS)-0833, 2021). A site's number counts its element's sites in the structure's order.", "The gradient at Pd is what is left of large parts that cancel. In our repeats of gradients over 0.3 × 10²¹ V/m² that passed our other checks, our DFT code's and VASP's sizes differed by over a quarter at 3 of 36 sites of Pd and 12 of 55 of Pt."], "caution": "Some of these results are doubtful; see the notes after them.", "structure": {"cell": {"a": 11.141, "b": 4.58, "c": 8.532, "beta": 102.32}, "sites": [["La", "2a", 0, 0, 0], ["La", "4i", 0.3951, 0, 0.2986], ["Pd", "4i", 0.3085, 0, 0.6358], ["Al", "4i", 0.1136, 0, 0.4172], ["Al", "4i", 0.2783, 0, 0.9196]], "relaxed_in": "r²SCAN", "starting_structure": "a calculated one from the Alexandria database"}, "values": {"sites": {"La1": {"Vzz_1e21_V_per_m2": 10.8, "asymmetry": 0.76, "isotope": "139La", "quadrupole_coupling_size_MHz": 53.9, "highest_NQR_line_MHz": 10.8}, "La2": {"Vzz_1e21_V_per_m2": 4.75, "asymmetry": 0.35, "isotope": "139La", "quadrupole_coupling_size_MHz": 23.6, "highest_NQR_line_MHz": 5.0}, "Pd": {"Vzz_1e21_V_per_m2": 2.67, "asymmetry": 0.25, "isotope": "105Pd", "quadrupole_coupling_size_MHz": 42.6, "highest_NQR_line_MHz": 12.6}, "Al1": {"Vzz_1e21_V_per_m2": 2.17, "asymmetry": 0.9, "Vzz_axis": "at 70° to its shortest bond (to Pd)", "isotope": "27Al", "quadrupole_coupling_size_MHz": 7.68, "highest_NQR_line_MHz": 2.07}, "Al2": {"Vzz_1e21_V_per_m2": -1.3, "asymmetry": 0.57, "Vzz_axis": "at 36° to its shortest bond (to Pd)", "isotope": "27Al", "quadrupole_coupling_size_MHz": 4.62, "highest_NQR_line_MHz": 1.31}}}, "ground_state": {"method": "r²SCAN", "program": "our DFT code", "energy_above_hull_meV_per_atom": 91, "magnetic_order": "none"}, "notes_on_the_results": {"notes": ["By Löwdin's projections, Al1's p orbital along the axis of Vzz holds 0.66 electrons, and the two across it 0.76 each on average; Al2's p orbital along the axis of Vzz holds 0.80 electrons, and the two across it 0.73 each on average. These counts move charge from anions to cations, so they compare only between sites with like neighbours, and to about 0.03 electron. In our tests an imbalance of under 0.2 electron followed the gradient poorly.", "At La1, La2 and Pd, a coarser mesh of k-points may change the gradient by up to a quarter, or by 0.04 × 10²¹ V/m² where it is small.", "Where the asymmetry is near 1, Vzz's sign and axis say little.", "The remaining notes are on the crystal's structure and ground state.", "Started from a learned potential's guess instead, DFT relaxes the crystal into another form, with space group C2/m and 23.96 Å³ per atom, which is 26 meV per atom lower.", "Another structure of this formula, one from Alexandria in space group C2/m too but with its atoms arranged differently, lies 41 meV per atom below the crystal."]}, "run_times": {"this_property": ["Our DFT code, r²SCAN single point with electric field gradients, 2 runs (9 atoms): 18 s (960 k-points) and 33 s (1,920 k-points) on 16 vCPUs (Intel Xeon).", "Our DFT code, r²SCAN single point (9 atoms, 450 k-points): 14 s on 16 vCPUs (Intel Xeon).", "Together these used 17 vCPU-minutes."]}}